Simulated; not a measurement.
{"formula": "Tl3AsS4", "space_group": "Pnma", "property": "relaxed structure and ground state", "method": {"name": "r²SCAN", "program": "VASP 6.6.1", "in_general": "The crystal is relaxed with density functional theory in VASP, a plane-wave PAW code, using r²SCAN, a meta-GGA functional, with spin. DFT starts from a learned potential's guess (PET-MAD or PET-OMat) where that lies near the starting structure, and from the starting structure too where the guess goes far. A few collinear magnetic orders are tried wherever a moment survives, and the relaxation keeps the starting symmetry unless such an order lowers it. All this is at 0 K, for perfectly ordered crystals, without zero-point energy, spin–orbit coupling, a Hubbard U or long-range dispersion forces. VASP gives the energies, forces and stresses, and our own optimiser moves the atoms and the cell, with the stress corrected for the finite cutoff.", "caveats": ["Spin–orbit coupling, which is left out, may narrow this gap. In our tests on 202 insulators with thallium, pooled over methods from PBE and r²SCAN to hybrids and G₀W₀, it took 0.15 eV off the gap in the median, and up to 1.0."]}, "structure": {"cell": {"a": 9.054, "b": 10.962, "c": 9.203}, "sites": [["Tl", "4c", 0.1056, 0.25, 0.1085], ["Tl", "8d", 0.0669, 0.5518, 0.3044], ["As", "4c", 0.2195, 0.25, 0.5268], ["S", "4c", 0.1931, 0.25, 0.7639], ["S", "4c", 0.4995, 0.25, 0.0672], ["S", "8d", 0.1573, 0.5881, 0.9653]], "relaxed_in": "r²SCAN", "starting_structure": "a measured one from the Crystallography Open Database", "before_relaxation": {"space_group": "Pnma", "cell": {"a": 8.894, "b": 10.855, "c": 9.079}, "sites": [["Tl", "4c", 0.1163, 0.25, 0.1094], ["Tl", "8d", 0.0612, 0.5494, 0.3042], ["As", "4c", 0.2193, 0.25, 0.5256], ["S", "4c", 0.194, 0.25, 0.7662], ["S", "4c", 0.496, 0.25, 0.068], ["S", "8d", 0.1557, 0.5869, 0.9646]]}}, "values": {"volume_Å3_per_atom": 28.54, "density_g_per_cm3": 5.94, "formation_energy_eV_per_atom": -0.388, "cohesive_energy_eV_per_atom": 2.99, "band_gap_eV": 1.91, "least_direct_gap_eV": 1.96, "magnetic_order": "none"}, "measured": ["Measured at an unlisted temperature: a = 8.894 Å, b = 10.855 Å and c = 9.079 Å (Wilson et al., American Mineralogist 78, 1096, 1993; COD 9001566). The relaxed volume is 4.2% larger. In the measured cell, the relaxed fractional coordinates put every atom within 0.10 Å of its measured place."], "notes_on_the_results": {"notes": ["Relaxed Tl₃AsS₄: space group Pnma, 32 atoms in the primitive cell, 28.54 Å³ per atom, 5.94 g/cm³", "Neighbours: Tl1 has 5 S at 3.05 to 3.59 Å and 2 Tl at 3.78 Å [2 more S at 3.96 Å]. Tl2 has 7 S at 3.10 to 3.57 Å and 1 Tl at 3.78 Å. As has 4 S (3 at 2.17 and 1 at 2.20 Å) [AsS₄ tetrahedron]. S1 has 1 As at 2.20 Å and 5 Tl (2 at 3.10, 2 at 3.26 and 1 at 3.27 Å). S2 has 1 As at 2.17 Å and 6 Tl at 3.14 to 3.59 Å. S3 has 1 As at 2.17 Å and 4 Tl at 3.05 to 3.55 Å. The shortest Tl–As distance is 3.71 Å.", "Formation energy: −0.388 eV per atom, from hcp Tl (space group P6_3/mmc), black As (space group Cmce, not its usual form) and orthorhombic S₈ (space group Fddd).", "Magnetism: no moments survive from a start with parallel spins.", "Band gap (r²SCAN): 1.91 eV, indirect, from the zone-boundary point k = (0, 0, 0.5) to a point near k = (0.17, 0, 0). The least direct gap is 1.96 eV, at a point near k = (0, 0, 0.17). Spin–orbit coupling, which is left out, may narrow this gap. In our tests on 202 insulators with thallium, pooled over methods from PBE and r²SCAN to hybrids and G₀W₀, it took 0.15 eV off the gap in the median, and up to 1.0. Here k is in the reciprocal axes of the conventional cell."]}, "run_times": {"this_calculation": ["The learned potential PET-MAD, first guess at the structure, which DFT may not use (32 atoms): 12 s on 4 vCPUs (Intel Xeon).", "VASP, r²SCAN single point (32 atoms, 8 k-points, spin-polarised, light settings): 7.4 min on 16 vCPUs (Intel Xeon).", "The learned potential PET-OMat, finite-difference Hessian to precondition DFT's relaxation, 2 runs (32 atoms): 10 to 22 s each on 4 vCPUs (AMD EPYC).", "VASP, r²SCAN relaxation, 2 runs (32 atoms): 20 min (8 k-points, 4 steps) and 28 min (36 k-points, 3 steps) on 16 vCPUs (Intel Xeon).", "VASP, r²SCAN single point with band energies (32 atoms, 3×3×3 k-mesh, bands at 80 k-points): 50 min on 16 vCPUs (Intel Xeon).", "Together these used 28 vCPU-hours."]}}